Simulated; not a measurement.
{"formula": "Sc5HfN5", "space_group": "C2/m", "property": "barrier to an atom's migration", "of": {"atom": "N", "mechanism": "vacancy", "path": "the easiest"}, "method": {"name": "r²SCAN in a supercell, on paths from nudged elastic bands in the learned potential PET-MAD", "program": "The DFT code, with UPET 0.3.1 and ASE 3.30 for the paths", "known_error": ""}, "notes": ["The barrier is the least energy, above the lowest form of one isolated vacancy, at which the hops that were found join into an endless path. The energy to make the vacancy, its binding to other defects, and zero-point motion are left out.", "The supercell has 66 atoms and repeats every 9.6 Å, with the crystal's lattice held. The vacancy is neutral, since the crystal is a metal.", "The potential's own figures come from structures that the learned potential PET-MAD relaxed and DFT didn't. The potential was trained on r²SCAN.", "An element's sites are numbered in the order in which the structure lists them.", "The search follows a limited number of forms and hops, and can miss a lower path.", "Fixed settings of the search for hops, unless a run says otherwise: BFGS relaxes the defect's forms to 0.015 eV/Å or for 150 steps, whichever comes first. Each hop is first relaxed halfway along, in up to 5 of the roomiest ways past the atoms in between. Only hops that may bear on a barrier, and a few more, get a band, by one of those ways. Another way gets one only if its middle lies below that band's top, so a lower way can be missed. A band starts with 5 to 9 images between its ends, and has springs of 1 eV/Å² and the improved tangent. FIRE moves it to 0.3 eV/Å or for 25 steps, and then, with its top image climbing and looser limits for the others, to 0.04 eV/Å or for 80 steps. A band that passes a resting place is split there. A top image that hasn't settled is then moved on its own, by BFGS. A hop is given up if its ends relax to other places, if over 0.12 eV/Å is left on its top image, or if an atom jumps over 2.2 Å between images. In a larger cell BFGS relaxes each form and saddle to 0.01 eV/Å or for 110 steps, with a saddle kept from moving along its unstable mode, or along its band if none is found. It counts as lost there if its fastest atom's distance to one of its 4 nearest neighbours changes by over 0.3 Å. Any band still running 120 minutes into the search is stopped, and so is any relaxation at 180 minutes.", "Fixed settings of the denser bands in PET-MAD: up to 12 hops that still have no saddle, and may decide the easiest path or the barrier that was asked for, get such bands from two starts, and keep the lower. Those have 7 to 35 images between their ends, whatever number the run has set, and springs of 5 eV/Å². FIRE moves them whole for up to 250 steps, and only then do their top images climb, by BFGS. They are given up 220 minutes into the search, and in this potential the search's other two limits on time are 180 minutes longer than usual.", "Fixed settings of DFT's correction of a hop: it takes up to 10 quasi-Newton steps, which start from the potential's force constants and move no atom over 0.2 Å. They end once the next is predicted to change the energy by under 0.02 eV, or 0.06 after the last that is allowed, and that change is added. A saddle whose first forces reach 0.15 eV/Å (rms) is also tested by a step off it, if any step is left.", "The values leave out spin–orbit coupling."], "caution": "Some of these results are doubtful; see the notes after them.", "values": {"barrier_eV": 3.85, "path_crosses_the_crystal": "along b", "hops_calculated_in_DFT": [{"between": "N3 and N1", "length_Å": 3.17, "saddle_above_the_lowest_form_eV": 3.85}, {"between": "N3 and N3", "length_Å": 3.21, "saddle_above_the_lowest_form_eV": 4.04}, {"between": "N1 and N2", "length_Å": 3.18, "saddle_above_the_lowest_form_eV": 4.38}, {"between": "N3 and N2", "length_Å": 3.2, "direction": "along c", "saddle_above_the_lowest_form_eV": 4.39}, {"between": "N3 and N2", "length_Å": 3.21, "saddle_above_the_lowest_form_eV": 4.4}, {"between": "N3 and N2", "length_Å": 3.18, "direction": "along c", "saddle_above_the_lowest_form_eV": 4.64}], "energy_above_the_lowest_form_eV": {"N3": 0.0, "N1": 0.08, "N2": 0.62}, "neighbours_of_the_moving_atom": {"at_the_limiting_saddle": "3 Sc at 1.91 to 2.21 Å and 1 Hf at 2.00 Å", "nearest_other_atom_there": "N at 2.53 Å", "nearest_Sc_there_had_they_not_moved": "1.68 to 2.26 Å", "nearest_Sc_when_it_is_on_its_lattice_site": "4 at 2.25 to 2.29 Å"}, "by_the_learned_potential_alone": {"barrier_without_size_correction_eV": 3.34, "energies_along_the_limiting_hop_without_size_correction_eV": [0.06, 0.97, 2.38, 3.17, 3.34, 3.14, 2.31, 0.9, 0.0], "limiting_hop_bows_by_Å": 0.7}}, "structure": {"cell": {"a": 10.115, "b": 4.501, "c": 6.381, "beta": 108.59}, "sites": [["Sc", "2a", 0, 0, 0], ["Sc", "4i", 0.3229, 0, 0.1695], ["Sc", "4i", 0.3295, 0, 0.657], ["Hf", "2c", 0, 0, 0.5], ["N", "2d", 0, 0.5, 0.5], ["N", "4i", 0.1642, 0, 0.3331], ["N", "4i", 0.1649, 0, 0.8318]], "relaxed_in": "r²SCAN", "starting_structure": "a calculated one from the Alexandria database"}, "ground_state": {"method": "r²SCAN", "program": "dft", "energy_above_hull_meV_per_atom": 28, "magnetic_order": "none"}, "notes_on_the_results": {"notes": ["As the potential relaxes it in this supercell, without DFT, the vacancy is lowest at N1. It is 0.06 eV higher at N3 and 0.07 eV higher at N2.", "The potential's figures are counted from its own lowest form, which it puts 0.06 eV below the one that is lowest in r²SCAN.", "For 1 of the other forms, DFT's energy is that of a structure which the potential relaxed and DFT didn't, since DFT's forces on it were already small.", "The barrier isn't corrected for the strain between the defect and its periodic copies, which is often worth 0.1 eV. The potential's correction, from a cell of 264 atoms (13.5 Å), wasn't applied, since the potential misses r²SCAN's energy for a form or saddle here by over 0.2 eV. With the larger cell's energies, the potential's own barrier would go from 3.34 to 3.23 eV. No elastic band was run there, and its forms and saddles were only relaxed again, so one of them may have turned into another.", "On the potential's vacancy and saddle, r²SCAN found forces of 0.17 eV/Å (rms). Relaxing them in r²SCAN moved atoms by up to 0.05 Å. That took 1 step for the vacancy and 1 step for the saddle.", "Of 18 candidate hops, the potential has a finished band for 15. The search dropped 3 of the 18 beforehand, for lying over about 5 eV halfway or for sliding to another resting place. With no correction for the cell's size, it has the limiting hop's top at 3.34 eV. The lowest hops that this calculation left to the potential are one from N3 to N2, of 3.16 Å along [201], with its top at 3.49 eV; one from N3 to N3, of 4.50 Å along b, at 4.28 eV by a path that bows 2.2 Å; one from N3 to N3, of 4.51 Å along [1 0 −1], at 4.28 eV by a path that bows 2.2 Å.", "By the potential alone, on structures that it relaxed and with its size corrections, joining hops into one network in the (2 0 −1) plane takes 0.31 eV more than its own easiest path. As the potential relaxes it, the path of that network's highest hop bows 2.7 Å, so there may be other ways between its ends, which weren't followed.", "Joining hops into one network in all three directions takes 4.39 eV, by a calculation that rests partly on structures which only the potential relaxed. As the potential relaxes it, the path of the 4.39 eV hop bows 2.7 Å, so there may be other ways between its ends, which weren't followed.", "The potential's own barrier is rough, as any over 3 eV is, since a potential learns few cells that are so squeezed.", "In the supercell the potential has 3.34 eV for the saddle that limits its own easiest path, and on the same structures, with no atom moved, a second potential, PET-OMat, has 3.30 eV."]}, "run_times": {"this_property": ["The learned potential PET-MAD, relaxations and nudged elastic bands for a vacancy's hops, then single points of the smaller cell in PET-OMat (65 atoms, at least 15 paths, minima and saddles relaxed again with 263 atoms): 86 min on 16 vCPUs (AMD EPYC).", "The learned potential PET-MAD, finite-difference Hessian to precondition DFT's steps, 9 runs (65 atoms): 44 to 73 s each on 4 vCPUs (AMD EPYC), summing to 7.7 min.", "r²SCAN single point, 24 runs (65 atoms, 72 k-points): 45 s to 2.6 min each on 16 vCPUs (AMD EPYC), summing to 43 min.", "Together these used 35 vCPU-hours."]}}